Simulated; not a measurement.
{"formula": "Sr2La4As3O2", "space_group": "I4/mmm", "property": "plasma frequency and Fermi velocity", "method": {"name": "r²SCAN+rVV10", "program": "The DFT code and BoltzTraP2 26.3.1", "known_error": "In our tests on 28 metals, its plasma frequencies missed the measured ones by 13% in the median and were mostly too high, most of all in the magnets Fe and FeSn, at 1.7 and 2.6 times the measured."}, "notes": ["BoltzTraP2 interpolated the bands from 525 irreducible k-points. The sums over the Fermi surface are at 300 K, without spin–orbit coupling. The plasma frequency is Drude's, unscreened. All electrons are taken to have one mean free path λ, which isn't calculated. Correlations that make electrons heavier are left out."], "structure": {"cell": {"a": 4.792, "c": 24.852}, "sites": [["Sr", "4e", 0, 0, 0.2996], ["La", "8g", 0, 0.5, 0.0796], ["As", "2a", 0, 0, 0], ["As", "4e", 0, 0, 0.1717], ["O", "4e", 0, 0, 0.3986]], "relaxed_in": "r²SCAN+rVV10", "starting_structure": "a calculated one from the Alexandria database"}, "values": {"plasma_frequency_eV": 2.51, "rms_fermi_velocity_1e5_m_per_s": 5.31, "resistivity_times_mean_free_path_1e-16_ohm_m2": 45.6, "lowest_plasma_frequency_eV": 0.24, "highest_plasma_frequency_eV": 3.07, "resistivity_times_mean_free_path_along_best_axis_1e-16_ohm_m2": 30.5, "resistivity_times_mean_free_path_along_worst_axis_1e-16_ohm_m2": null}, "ground_state": {"method": "r²SCAN+rVV10", "program": "dft", "energy_above_hull_meV_per_atom": 48, "magnetic_order": "none"}, "notes_on_the_results": {"notes": ["The plasma frequency is 3.07 eV in the ab plane and 0.24 along c, with a root mean square of 2.51. On their own k-mesh, these sums have 0.22 states per eV and atom at the Fermi level.", "The resistivity times λ is 30.5 × 10⁻¹⁶ Ω m² in the ab plane and 4400 along c, with a harmonic mean of 45.6. A product of over 999 isn't given as a value, since it is only rough, and the k-mesh's noise can make it far too low."]}, "run_times": {"this_property": ["r²SCAN+rVV10 single point with band energies, 7 runs (11 atoms, 144 k-points): from 9 s (bands at 35 k-points) to 38 s (bands at 320 k-points) on 16 vCPUs (AMD EPYC), summing to 3.1 min.", "BoltzTraP2, band interpolation and Boltzmann transport, 4 runs (11 atoms, 4 bands): from 2 s (35 irreducible k-points) to 6 s (525 irreducible k-points) on 4 vCPUs (AMD EPYC), summing to 13 s.", "Together these used 50 vCPU-minutes."]}}